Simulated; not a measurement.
{"formula": "Pt2AuZn6", "space_group": "C2/m", "property": "orbital make-up of the electronic states", "method": {"name": "r²SCAN, with Löwdin's projections of the states", "program": "our DFT code", "known_error": "In our tests on 61 crystals, our DFT code and VASP agreed within 0.05 eV on a centre and 1 point on a share nine times in ten, but another choice of orbitals often changes a share by 10 to 60% of itself, and typically moves a centre by 0.1 eV, or by 0.3 for an early metal's d and 0.7 for a metal's p."}, "notes": ["Our DFT code projects the states on free atoms' orbitals, made orthogonal by Löwdin's method, and our own script averages over energy, so counts and shares are approximate.", "A shell's centre is the mean energy of the middle 80% of its filled states, over all its element's atoms, and its marks are the means around their 10% and 90% points. Its count includes its share of the bonds, so a formally empty shell has one too.", "In our tests against measurement (in arXiv:1505.05245 and arXiv:2007.11150), r²SCAN put the d states of Zn and Cd 1.6 to 3.2 eV too high.", "Energies are from the Fermi level, and states are counted down to −12 eV, or −17 for Zn 3d. A shell may have gaps between its marks, so its centre is a mean and needn't be a level. Weight in a distant band can pull a mark far out, and the centre too.", "Densities of states are of both spins, and are converged to about 5%, except beside narrow peaks and in dips. Those at the Fermi level are averaged over about 0.1 eV, so beside a steep edge they take in its tail.", "These states are calculated without spin–orbit coupling, which would split Au 5d and Pt 5d."], "caution": "Some of these results are doubtful; see the notes after them.", "values": {"filled_shells": {"Pt 5d": {"electrons_per_atom": 9.4, "centre_eV": -3.62, "lower_mark_eV": -6.4, "upper_mark_eV": -2.1}, "Au 5d": {"electrons_per_atom": 9.7, "centre_eV": -5.37, "lower_mark_eV": -7.4, "upper_mark_eV": -3.1}, "Zn 3d": {"electrons_per_atom": 10.0, "centre_eV": -7.82, "lower_mark_eV": -8.4, "upper_mark_eV": -7.0}}, "states_at_the_fermi_level_per_eV_per_atom": 0.24, "mean_states_per_eV_per_atom_in_ranges_from_the_fermi_level": {"−1.5 to 0 eV": 0.27, "−0.3 to 0 eV": 0.24, "0 to 0.3 eV": 0.25, "0 to 1.5 eV": 0.24}, "shares_at_the_fermi_level_percent": {"Pt 5d": 15, "Au 5d": 3, "Zn 3d": 2, "the rest": 81}, "states_at_the_fermi_level_per_eV_per_atom_of_its_element": {"Pt 5d": 0.16, "Au 5d": 0.066, "Zn 3d": 0.006}}, "structure": {"cell": {"a": 8.542, "b": 3.857, "c": 8.238, "beta": 107.09}, "sites": [["Pt", "4i", 0.3228, 0, 0.7615], ["Au", "2a", 0, 0, 0], ["Zn", "4i", 0.0032, 0, 0.3327], ["Zn", "4i", 0.3351, 0, 0.1117], ["Zn", "4i", 0.3347, 0, 0.4418]], "relaxed_in": "r²SCAN", "starting_structure": "a calculated one from the Alexandria database"}, "ground_state": {"method": "r²SCAN", "program": "our DFT code", "energy_above_hull_meV_per_atom": 49, "magnetic_order": "none"}, "notes_on_the_results": {"notes": ["Within 1.5 eV of the Fermi level the density of states, per eV and atom and averaged over about 0.1 eV, is highest (0.32) at the lower end of that range. Within 1.5 eV of the Fermi level it is lowest (0.20) at the upper end of that range.", "The rest of the states lies in shells that aren't named, such as most elements' outer s, or in no orbital, as between the atoms. At the Fermi level it is so large that the named shells are a poor description. Most metals' empty p shells aren't projected on, so their neighbours' counts and shares take in part of that weight."]}, "run_times": {"this_property": ["Our DFT code, r²SCAN single point with density of states (9 atoms, 500 k-points, 3,249-point k-mesh for the density of states): 28 s on 16 vCPUs (AMD EPYC)."]}}